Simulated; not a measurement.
{"material": "amorphous SiO₂/largely crystalline HfO₂ with an oxide layer of 50% Ce and 50% Sn", "family": "dipole layers between amorphous silica and largely crystalline hafnia", "design": {"dopant": "Sn", "codopant": "Ce", "share": 50}, "added_cations_1e14_per_cm2": {"Ce": 3.63, "Sn": 3.63}, "method": "Learned potentials made this structure. NEP89 quenched the two films, and PET-MAD relaxed them, and then, with every mass set to 25 u, melted the middle of the stack at 5000 K, held it at 3200 K for 4.5 ps, cooled it to 1400 K in 9 ps and then to 100 K, and relaxed it. r²SCAN at 500 eV (PAW, Γ point, dipole correction) then relaxed it for up to 12 steps, towards 0.12 eV/Å. Atoms tagged 0 stayed where the potentials put them, and those tagged 2 moved as one body. The undoped stacks' and crystalline oxides' values were calculated beforehand in the DFT code, with the same PAW files. A threshold shift is the vacuum step of a blank, which is the same stack with a layer of HfO₂, less this stack's.", "check_against_measurements": "This method missed its check: for six elements, differences between mean shifts were 0.32 V off, where 0.25 was allowed and predicting no change gives 0.44. That supports a large change's direction, and not its size. The other quantities are unchecked. No measured shift was compared for Ce. No measured shift was compared for Sn.", "limits": "There is no silicon channel, gate metal or fixed charge, and the layer was put at the interface by hand. The potentials have no explicit long-range electrostatics. PET-MAD's energies favour large dipoles more than r²SCAN's do, so it probably exaggerates differences between layers. The slab's free faces can set its gap. The melt's height is fixed by an assumed volume for each oxide, which the added thickness mostly repeats.", "note": "This is one small glass. Its step scatters from glass to glass by 0.6 to 1.2 V, depending on the layer, so only the mean of many is a prediction. A state's shares are as the DFT code divides it among the atoms, and another division would give other shares.", "zero_of_the_shifts": "The blank only adds HfO₂ to HfO₂, which should shift nothing, yet its vacuum step lies 0.26 ± 0.05 V from that of the stack with no layer, for an unknown cause. So the zero of these shifts is unsure by about that much, and those from the blank were mostly more negative than the measured ones.", "threshold_shift_of_all_cells_V": {"mean": -0.331, "standard_error": 0.055, "cells": 119, "mean_from_the_stack_with_no_layer": -0.073}, "r2SCAN": {"vacuum_step_hafnia_less_silica_eV": -1.599, "slab_gap_eV": 1.214, "highest_filled_state_shares": {"Si": 0.0, "O": 0.95, "Hf": 0.04, "Sn": 0.0, "Ce": 0.0}, "lowest_empty_state_shares": {"Si": 0.0, "O": 0.04, "Hf": 0.0, "Sn": 0.0, "Ce": 0.96}, "threshold_shift_V": -0.095, "largest_force_left_eV_per_angstrom": 0.139, "dopants": {"Ce": {"effective_coordination_number": 4.74, "oxygen_bond_angstrom": 2.226, "share_of_its_oxygens_on_Si": 0.36, "share_of_its_oxygens_on_Hf": 0.59}, "Sn": {"effective_coordination_number": 4.93, "oxygen_bond_angstrom": 2.013, "share_of_its_oxygens_on_Si": 0.5, "share_of_its_oxygens_on_Hf": 0.39}}, "Si_O_Si_bridges": 40, "oxygens_on_one_Si": 16, "O_O_bonds": 0}, "structure_from_the_learned_potentials": {"cell_angstrom": [10.5, 10.5, 30.0], "elements": "Si O O O O O Si O O O O O Si Si O Si O O O Si O O O Si O Si Si Si O O Si Si O Si Si Si O O O Si Si O Si O O Si O O O O O Si O Si O O O O Si O Si O Si O O O O O O O O O O O O O O O Hf Hf O O O O O Hf Hf Hf Hf O O O O O O O Hf O Hf Hf O Hf O Hf Hf O O O O O Hf O O O O O O Hf O O O Hf O O Hf Hf O Hf O O Hf O Hf Hf O Hf O O O O O O Hf Hf O O O O Sn O O O Ce O O Sn O Ce Ce O O Sn O O O Ce Sn O", "tags": "110111110011111110000100100001110110001000001000001010101010001011100111111222121221212111212211212222212221112112122112121111122212212211122211111111111111111111111111", "positions_angstrom": [[1.267, 10.067, 12.836], [4.24, 4.751, 12.666], [5.498, 1.942, 8.025], [10.294, 7.351, 13.602], [0.052, 9.437, 12.006], [4.953, 9.929, 11.833], [2.716, 7.189, 9.575], [1.127, 8.998, 17.52], [8.62, 5.064, 6.926], [3.021, 6.167, 8.232], [8.261, 3.493, 14.782], [9.364, 4.496, 11.362], [9.601, 8.199, 12.425], [9.91, 3.001, 11.672], [3.025, 6.235, 10.83], [4.844, 4.645, 16.928], [7.101, 6.035, 11.691], [2.45, 4.68, 6.023], [6.457, 4.384, 8.254], [3.416, 8.642, 6.486], [3.221, 0.674, 7.665], [8.38, 5.807, 9.362], [1.993, 8.897, 7.282], [6.089, 3.212, 7.203], [4.988, 6.092, 16.196], [8.752, 9.887, 7.548], [2.376, 6.126, 6.717], [6.188, 8.374, 8.037], [5.011, 3.895, 6.2], [7.85, 0.827, 14.562], [3.493, 6.135, 12.398], [7.807, 2.251, 13.828], [9.232, 0.253, 6.248], [8.519, 5.807, 10.947], [1.46, 2.433, 13.727], [0.744, 7.982, 7.809], [3.233, 3.182, 8.018], [9.786, 8.64, 7.72], [1.148, 7.589, 9.342], [7.53, 5.58, 8.041], [8.826, 3.444, 6.827], [0.48, 1.343, 7.866], [0.002, 1.269, 6.306], [3.533, 9.895, 5.456], [3.416, 8.688, 9.953], [3.462, 3.5, 6.419], [7.404, 2.807, 6.355], [4.726, 8.61, 7.42], [8.807, 0.345, 8.867], [3.287, 2.171, 5.512], [4.364, 9.047, 16.37], [3.953, 1.818, 8.567], [3.898, 1.05, 10.005], [2.821, 0.724, 6.059], [4.424, 7.423, 12.722], [9.991, 2.781, 5.899], [8.83, 2.207, 12.553], [9.069, 2.975, 8.369], [1.313, 7.326, 14.167], [6.768, 6.92, 7.619], [9.789, 1.638, 8.926], [0.836, 6.633, 6.879], [3.706, 10.102, 10.784], [7.237, 9.408, 7.374], [8.228, 8.828, 13.002], [10.247, 2.036, 10.402], [2.174, 6.275, 13.326], [3.229, 7.18, 5.805], [1.272, 0.677, 5.545], [8.07, 7.518, 15.996], [9.303, 7.232, 11.192], [6.233, 8.44, 9.665], [0.952, 5.46, 20.789], [6.226, 8.87, 20.625], [8.961, 5.484, 20.814], [10.072, 5.4, 24.495], [2.015, 5.406, 24.534], [7.583, 3.658, 22.726], [2.663, 1.927, 18.619], [0.867, 0.15, 24.115], [9.642, 5.427, 16.849], [10.109, 3.649, 22.537], [2.016, 8.899, 24.534], [3.608, 4.48, 18.01], [4.816, 5.412, 24.476], [10.19, 0.05, 20.441], [3.447, 8.904, 22.999], [10.215, 3.753, 20.406], [2.364, 5.443, 19.303], [9.722, 1.993, 16.88], [4.818, 1.911, 24.477], [6.922, 9.659, 16.821], [10.109, 7.152, 22.538], [4.858, 7.156, 22.517], [1.001, 6.831, 18.677], [6.338, 0.166, 18.903], [8.7, 5.407, 23.022], [4.642, 2.072, 18.194], [8.699, 1.908, 23.022], [0.867, 7.152, 24.116], [7.585, 7.159, 22.726], [6.108, 0.16, 24.109], [4.817, 8.909, 24.473], [2.361, 8.804, 19.077], [0.868, 3.651, 24.116], [2.329, 0.152, 22.716], [4.857, 3.655, 22.521], [9.24, 10.296, 18.676], [6.327, 2.572, 13.218], [1.187, 0.601, 19.236], [6.109, 3.658, 24.109], [3.718, 10.32, 18.704], [0.958, 8.809, 20.529], [7.257, 5.409, 24.539], [6.124, 8.663, 14.418], [2.331, 3.655, 22.719], [10.072, 8.908, 24.494], [4.99, 0.162, 20.439], [6.203, 1.878, 20.786], [2.018, 1.901, 24.534], [3.569, 1.804, 20.709], [6.109, 7.159, 24.106], [6.284, 5.538, 20.292], [1.433, 3.492, 19.232], [5.077, 7.184, 20.361], [7.586, 9.094, 19.091], [2.0, 1.271, 16.903], [3.448, 1.904, 23.002], [7.259, 1.911, 24.544], [7.581, 0.161, 22.727], [10.226, 7.509, 16.894], [7.256, 8.911, 24.54], [3.447, 5.407, 23.002], [10.276, 7.124, 20.419], [2.328, 7.154, 22.714], [8.699, 8.91, 23.02], [9.046, 7.47, 18.714], [8.881, 8.916, 20.861], [3.707, 5.408, 20.831], [4.856, 0.158, 22.52], [10.076, 1.901, 24.49], [10.107, 0.148, 22.535], [5.158, 0.334, 17.225], [0.216, 0.358, 17.215], [6.183, 4.333, 17.81], [6.344, 7.492, 18.448], [3.057, 2.186, 13.591], [2.464, 10.385, 11.817], [9.815, 3.68, 15.976], [8.929, 3.75, 18.911], [0.843, 3.143, 12.403], [4.933, 0.849, 15.243], [4.241, 9.773, 14.207], [0.992, 3.334, 14.972], [3.572, 7.186, 18.96], [4.658, 3.275, 13.873], [3.682, 8.943, 20.883], [5.294, 3.491, 20.169], [7.848, 5.45, 18.622], [9.471, 1.894, 20.886], [1.224, 6.956, 15.696], [6.004, 7.756, 16.411], [0.899, 0.86, 13.73], [4.605, 3.575, 15.761], [1.88, 8.895, 13.867], [6.301, 8.044, 11.779], [8.024, 9.427, 15.038], [9.851, 9.431, 15.891]]}, "structure_after_r2SCAN": {"cell_angstrom": [10.5, 10.5, 30.0], "elements": "Si O O O O O Si O O O O O Si Si O Si O O O Si O O O Si O Si Si Si O O Si Si O Si Si Si O O O Si Si O Si O O Si O O O O O Si O Si O O O O Si O Si O Si O O O O O O O O O O O O O O O Hf Hf O O O O O Hf Hf Hf Hf O O O O O O O Hf O Hf Hf O Hf O Hf Hf O O O O O Hf O O O O O O Hf O O O Hf O O Hf Hf O Hf O O Hf O Hf Hf O Hf O O O O O O Hf Hf O O O O Sn O O O Ce O O Sn O Ce Ce O O Sn O O O Ce Sn O", "tags": "110111110011111110000100100001110110001000001000001010101010001011100111111222121221212111212211212222212221112112122112121111122212212211122211111111111111111111111111", "positions_angstrom": [[1.236, 10.066, 12.805], [4.096, 4.501, 12.566], [5.498, 1.942, 8.025], [10.388, 7.351, 13.713], [-0.021, 9.41, 12.081], [4.8, 9.903, 11.869], [2.685, 7.151, 9.576], [1.141, 9.157, 17.469], [8.62, 5.064, 6.926], [3.021, 6.167, 8.232], [8.208, 3.523, 14.726], [9.42, 4.477, 11.31], [9.619, 8.111, 12.514], [9.966, 2.994, 11.636], [2.961, 6.17, 10.813], [4.585, 4.995, 16.802], [7.16, 6.062, 11.668], [2.45, 4.68, 6.023], [6.457, 4.384, 8.254], [3.416, 8.642, 6.486], [3.221, 0.674, 7.665], [8.398, 5.844, 9.351], [1.993, 8.897, 7.282], [6.089, 3.212, 7.203], [4.548, 6.501, 16.185], [8.752, 9.887, 7.548], [2.376, 6.126, 6.717], [6.188, 8.374, 8.037], [5.011, 3.895, 6.2], [7.853, 0.834, 14.444], [3.506, 5.962, 12.341], [7.811, 2.28, 13.748], [9.232, 0.253, 6.248], [8.575, 5.798, 10.933], [1.449, 2.41, 13.718], [0.744, 7.982, 7.809], [3.233, 3.182, 8.018], [9.786, 8.64, 7.72], [1.125, 7.571, 9.34], [7.53, 5.58, 8.041], [8.826, 3.444, 6.827], [0.48, 1.343, 7.866], [0.002, 1.269, 6.306], [3.533, 9.895, 5.456], [3.38, 8.654, 9.96], [3.462, 3.5, 6.419], [7.404, 2.807, 6.355], [4.726, 8.61, 7.42], [8.807, 0.345, 8.867], [3.287, 2.171, 5.512], [4.258, 9.515, 16.23], [3.953, 1.818, 8.567], [3.904, 1.032, 9.994], [2.821, 0.724, 6.059], [4.583, 7.136, 12.614], [9.991, 2.781, 5.899], [8.877, 2.225, 12.523], [9.069, 2.975, 8.369], [1.454, 7.355, 14.167], [6.768, 6.92, 7.619], [9.789, 1.638, 8.926], [0.836, 6.633, 6.879], [3.62, 10.09, 10.746], [7.237, 9.408, 7.374], [8.207, 8.668, 13.068], [10.283, 2.005, 10.39], [2.255, 6.263, 13.334], [3.229, 7.18, 5.805], [1.272, 0.677, 5.545], [7.663, 7.569, 15.859], [9.441, 7.147, 11.262], [6.213, 8.453, 9.663], [0.852, 5.736, 20.737], [6.14, 9.167, 20.492], [8.83, 5.766, 20.656], [9.969, 5.688, 24.371], [1.912, 5.694, 24.41], [7.48, 3.945, 22.602], [2.601, 2.229, 18.516], [0.764, 0.438, 23.991], [9.595, 5.644, 16.552], [10.007, 3.937, 22.414], [1.913, 9.187, 24.411], [3.433, 4.693, 17.95], [4.714, 5.7, 24.352], [10.117, 0.318, 20.325], [3.345, 9.192, 22.876], [10.069, 4.047, 20.258], [2.228, 5.706, 19.245], [9.678, 2.129, 16.818], [4.715, 2.199, 24.354], [6.846, 9.871, 16.742], [10.006, 7.439, 22.414], [4.755, 7.444, 22.394], [0.743, 6.884, 18.539], [6.369, 0.529, 18.809], [8.597, 5.695, 22.898], [4.599, 2.408, 18.09], [8.597, 2.195, 22.898], [0.765, 7.44, 23.993], [7.482, 7.447, 22.603], [6.005, 0.448, 23.986], [4.714, 9.197, 24.35], [2.341, 9.224, 19.064], [0.766, 3.939, 23.993], [2.226, 0.44, 22.593], [4.754, 3.943, 22.398], [9.212, 10.533, 18.554], [6.345, 2.617, 13.103], [1.194, 0.795, 19.162], [6.007, 3.946, 23.986], [3.752, 10.645, 18.62], [0.85, 9.038, 20.405], [7.154, 5.697, 24.415], [5.923, 8.964, 14.282], [2.229, 3.943, 22.596], [9.97, 9.196, 24.37], [4.992, 0.484, 20.347], [6.144, 2.194, 20.715], [1.916, 2.189, 24.41], [3.504, 2.099, 20.576], [6.007, 7.447, 23.983], [6.191, 5.839, 20.091], [1.308, 3.732, 19.164], [4.968, 7.478, 20.233], [7.509, 9.367, 18.947], [1.956, 1.46, 16.831], [3.346, 2.192, 22.879], [7.157, 2.199, 24.42], [7.478, 0.449, 22.604], [10.342, 7.613, 16.817], [7.154, 9.198, 24.416], [3.345, 5.694, 22.878], [10.129, 7.382, 20.295], [2.226, 7.442, 22.591], [8.596, 9.198, 22.897], [8.915, 7.751, 18.528], [8.785, 9.194, 20.728], [3.643, 5.673, 20.717], [4.753, 0.445, 22.397], [9.974, 2.189, 24.367], [10.005, 0.436, 22.411], [5.184, 0.706, 17.163], [0.181, 0.484, 17.105], [6.009, 4.732, 17.555], [6.144, 7.814, 18.35], [3.049, 2.075, 13.644], [2.328, 10.449, 11.694], [9.762, 3.806, 15.899], [8.852, 4.105, 18.676], [0.912, 3.093, 12.353], [5.026, 1.34, 15.196], [4.192, 10.22, 14.13], [0.927, 3.365, 14.898], [3.373, 7.483, 18.903], [4.682, 3.192, 13.92], [3.612, 9.261, 20.78], [5.219, 3.82, 20.085], [7.721, 5.786, 18.342], [9.386, 2.179, 20.725], [1.433, 7.104, 15.724], [5.736, 8.038, 16.326], [0.891, 0.831, 13.755], [4.284, 4.008, 15.59], [1.986, 8.917, 13.772], [6.273, 8.03, 11.792], [7.929, 9.455, 14.995], [9.753, 9.464, 15.868]]}, "run_times": ["melt and quench of 2 cells with the learned potential PET-MAD, 64 runs (168 atoms): 2,200 to 5,643 s each on 4 vCPUs (AMD EPYC, Intel Xeon).", "r²SCAN relaxation, 127 runs (168 atoms): 482 to 7,716 s each on 16 vCPUs (AMD EPYC, Intel Xeon).", "HSE06 single point, 4 runs (168 atoms): 494 to 1,278 s each on 16 vCPUs (AMD EPYC, Intel Xeon)."]}